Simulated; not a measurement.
{"formula": "WMnNi14", "space_group": "P4/mmm", "property": "magnetocrystalline anisotropy and orbital moments", "method": {"name": "r²SCAN with spin–orbit coupling, in the projected form, by second variation, summed by tetrahedra", "program": "dft", "known_error": "On 20 ferromagnetic metals in our tests, given their measured structures and orders, it had the measured easy direction for 16 and the anisotropy constant within a factor of two for 10, but another order can reverse its sign. r²SCAN has no unique form for spins that can tilt. On 60 random magnets with small cells, in the DFT code but with smearing, older PAW data and coarser k-meshes, the spin–orbit part in its multicollinear form, which we trust less, differed from the projected form's by a median of 21%, and had the other sign for 6. In the projected form, second variation came within 10% of self-consistent runs for 56 of the 58 of those that had both."}, "notes": ["With so heavy an element, second variation can be a third off a self-consistent result.", "The anisotropy is for 0 K, and includes the dipolar energy. We haven't tested the orbital moments against measurements.", "An element's sites are numbered as they come in the structure.", "The remaining notes are on the crystal's structure and ground state.", "r²SCAN can give a metal moments that are too large, or that the real one lacks, and can choose the wrong order."], "structure": {"cell": {"a": 4.996, "c": 7.046}, "sites": [["W", "1a", 0, 0, 0], ["Mn", "1c", 0.5, 0.5, 0], ["Ni", "1b", 0, 0, 0.5], ["Ni", "1d", 0.5, 0.5, 0.5], ["Ni", "2e", 0, 0.5, 0.5], ["Ni", "2f", 0, 0.5, 0], ["Ni", "8r", 0.2494, 0.2494, 0.2557]], "relaxed_in": "r²SCAN", "starting_structure": "a calculated one from the Alexandria database"}, "values": {"anisotropy_constant_MJ_per_m3": -0.19, "anisotropy_energy_meV_per_magnetic_atom": -0.016, "easy_plane_at_right_angles_to": "c", "direction_is_clear_of_the_k_point_error": true, "field_that_turns_it_out_of_the_plane_T": 0.64, "spin_magnetisation_T": 0.75, "orbital_moments_μB": {"spins along c": {"W": 0.04, "Mn": 0.014, "Ni1": 0.084, "Ni2": 0.07, "Ni3": 0.045, "Ni4": 0.017, "Ni5": 0.039}, "spins along a": {"W": 0.023, "Mn": 0.018, "Ni1": 0.087, "Ni2": 0.066, "Ni3": 0.048, "Ni4": 0.016, "Ni5": 0.034}}}, "ground_state": {"method": "r²SCAN", "program": "dft", "energy_above_hull_meV_per_atom": 41, "magnetic_order": "ferromagnetic"}, "notes_on_the_results": {"notes": ["Spin–orbit coupling is added to the collinear state by second variation. In r²SCAN the spin moments within atomic spheres are W −0.07, Mn 3.69, Ni1 0.98, Ni2 0.76, Ni3 0.76, Ni4 0.33, Ni5 0.56 μB. The magnetic atoms are taken to be those of Mn, Ni1, Ni2, Ni3 and Ni5.", "The spins lie in the plane at right angles to c. Along c they cost 0.0160 meV per magnetic atom more, so K = −0.189 MJ/m³, to within about 0.055 from the k-points and how they are summed.", "In meV per magnetic atom, the energy along a less that along c is made of −0.0125 from spin–orbit coupling in second variation with smearing, −0.0047 from removing the smearing and +0.0013 from the dipolar fields between the atoms (without a sample's shape). Half the change in each element's spin–orbit energy is W −0.0173, Mn +0.0006, Ni +0.0089. That splits what two elements cause together equally between them, and would add up to the first part if second order were exact. Here the shares add up to −0.0077, which is far from it, so they are at best a rough guide to which element causes the anisotropy.", "Orbital moments are means over a site's atoms, projected on orthogonalised (Löwdin) atomic orbitals, in second variation, and positive where parallel to the atom's spin.", "As a magnet it has no easy axis, and so no magnetic hardness.", "The dipolar part is summed over the spin density of the run without spin–orbit coupling. It leaves out each atom's field on itself, taking an atom to be all the points that lie nearest to it. With touching spheres as the atoms, it would be +0.0012 meV per magnetic atom, in place of +0.0013.", "In its projected form, r²SCAN sees the spin density only along the direction that is being tested, so a tilt of the spins away from that direction has no exchange field.", "By the DFT code's own check, the state without spin–orbit coupling may be unstable. No lower one was sought, and it could have another anisotropy.", "The finest k-mesh has 1,728 points. The directions' energies are summed on it by tetrahedra, which have no smearing but converge more slowly with the k-mesh. The density, the spin and orbital moments and the elements' shares have a Gaussian smearing of 0.1 eV. The PAW data and the cutoff, of 528 eV, are the defaults of the DFT code."]}, "run_times": {"this_property": ["r²SCAN single point (16 atoms, 216 k-points, spin-polarised): 38 s on 4 vCPUs (Intel Xeon).", "NumPy and SciPy, dipolar sum over the spin density: 9 s on 4 vCPUs (Intel Xeon).", "r²SCAN single point with force-theorem magnetic anisotropy, continued from the converged state (16 atoms, 216 k-points, 1,728-point k-mesh for the non-self-consistent bands, spin-polarised): 9.7 min on 4 vCPUs (Intel Xeon).", "Together these used 42 vCPU-minutes."]}}